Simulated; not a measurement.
{"formula": "AuGa2", "space_group": "Fm-3m", "property": "the elastic constants, and the bulk, shear and Young's moduli", "method": {"name": "small strains, starting from the crystal as relaxed in revTPSS", "program": "VASP 6.6.1", "run_in": "revTPSS", "as_run": ["VASP strained the relaxed crystal, in revTPSS."], "in_general": "The cell is strained slightly along each independent direction, its atoms are relaxed, and the elastic constants are read from the stresses, in the ground state's own method and magnetic order. The moduli are Hill's means for a dense polycrystal at 0 K. They say how a perfect crystal gives at first, and nothing of when it yields or breaks. Our DFT code, VASP or ABINIT gives the forces and stresses, and our own scripts fit the constants to them. Outside our DFT code they also relax the atoms, and they correct VASP's stress for its cutoff."}, "notes": ["VASP strained the relaxed crystal, in revTPSS."], "values": {"bulk_modulus_in_GPa": 90, "shear_modulus_in_GPa": 17, "Young's_modulus_in_GPa": 48}, "structure": {"cell": {"a": 6.078}, "sites": [["Au", "4a", 0, 0, 0], ["Ga", "8c", 0.25, 0.25, 0.25]], "relaxed_in": "revTPSS", "starting_structure": "a measured one from the Crystallography Open Database"}, "notes_on_the_results": {"notes": ["Elastic constants in GPa (atoms relaxed under strains of about 2%): C₁₁ = 103, C₁₂ = 82.8, C₄₄ = 23.7.", "A polycrystal, by Hill's mean: bulk modulus 89.6 GPa, shear modulus 16.9 GPa, Young's modulus 47.8 GPa, Poisson's ratio 0.41."]}, "run_times": {"this_calculation": ["The learned potential PET-OMat, finite-difference Hessian to precondition DFT's relaxation, 2 runs (3 atoms): 8 s each on 4 vCPUs (AMD EPYC).", "VASP, revTPSS relaxation in a fixed cell for the elastic constants, 2 runs (3 atoms, 17×17×17 k-mesh, 3 steps): 11 to 15 min each on 16 vCPUs (AMD EPYC).", "Together these used 6.9 vCPU-hours."]}}